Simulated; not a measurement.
{"formula": "Na3Ca2AmO6", "space_group": "C2/m", "property": "refractive index and optical absorption", "method": {"name": "r²SCAN by independent particles, moved to HSE06's gap, without excitons, local fields, phonons or spin–orbit coupling", "program": "dft", "known_error": "We have no test on magnets, and in our tests on 54 other crystals with direct gaps over 1.2 eV, it missed the refractive index measured below the gap by 3% on average."}, "notes": ["Spin–orbit coupling, which is left out, splits a partly filled f shell, and may change the gap and this spectrum markedly.", "The onsets share the error of HSE06's gap. We have no test on such magnets, and in our tests on four magnetic dioxides of actinides HSE06 missed the measured gap by 0.3 eV on average.", "Coordinates of k are in the reciprocal axes of the conventional cell.", "The remaining notes are on the crystal's structure and ground state.", "Nearly all the compounds of Am from which the hull is built are copies of like elements' compounds, so a missing competing phase is likelier than usual.", "A partly filled 5f shell has several states in r²SCAN, and a calculation can end in one that is up to 0.1 eV per atom above the lowest, with another gap and another ranking of the magnetic orders. In our tests against measurement, r²SCAN bound trivalent americium too weakly, by about 0.8 eV for each Am atom, and tetravalent by 0.4. So it can make americium divalent where it really isn't.", "r²SCAN puts the filled 5f levels of americium too high and the empty ones too low, so the real gap may be much wider than r²SCAN's, as it was by 1.5 to 2 eV in our tests of three dioxides.", "With spin–orbit coupling a gap in r²SCAN is usually too narrow, so it needn't be nearer the real one than the gap without.", "r²SCAN can choose the wrong magnetic order, or give one to a crystal that really has none."], "caution": "Some of these results are doubtful; see the notes after them.", "values": {"refractive_index_at_long_wavelengths": 1.88, "electronic_permittivity": 3.53, "refractive_index_at_589_nm": 1.93, "refractive_index_at_589_nm_by_polarisation": {"perpendicular to the ab plane": 1.86, "along b": 1.96, "along a": 1.97}, "birefringence_at_long_wavelengths": 0.093, "birefringence_at_589_nm": 0.107, "abbe_number": 21, "onset_of_direct_absorption_at_1_per_μm_eV": 3.08, "onset_above_band_gap_eV": 0.1, "onset_of_direct_absorption_at_10_per_μm_eV": 4.51, "direct_absorption_at_589_nm_per_μm": 0, "efficiency_of_an_ideal_solar_cell_0.5_μm_thick_by_direct_absorption_percent": 3.2}, "structure": {"cell": {"a": 5.871, "b": 10.167, "c": 5.814, "beta": 109.89}, "sites": [["Na", "2a", 0, 0, 0], ["Na", "4g", 0, 0.3336, 0], ["Ca", "4h", 0, 0.1669, 0.5], ["Am", "2d", 0, 0.5, 0.5], ["O", "4i", 0.2658, 0, 0.7123], ["O", "8j", 0.2264, 0.3464, 0.7186]], "relaxed_in": "r²SCAN", "starting_structure": "a guess, made by putting other elements into another crystal's structure, with its cell estimated from like compounds, by learned potentials and a fit to DFT's volumes"}, "ground_state": {"method": "r²SCAN", "program": "dft", "energy_above_hull_meV_per_atom": 0, "magnetic_order": "ferromagnetic", "kind_of_order_is_decided_in_this_method": false}, "notes_on_the_results": {"notes": ["Every transition is moved up by 1.58 eV, which makes the least direct gap 2.97 eV, as in HSE06. That is also its band gap.", "The transition across r²SCAN's least direct gap, at the zone-boundary point k = (0, 1, 0), is forbidden or nearly so: its Kane energy 2|p|²/m is under 0.01 eV. The first transition at that point whose mean Kane energy is 1 eV or more lies 2.54 eV higher.", "Some polarisation reaches 1 per μm at 3.06 eV, and at 3.21 eV all of them do, a spread of 0.15 eV. The first polarisation lies nearly perpendicular to the bc plane and the last nearly perpendicular to the ab plane, 88° apart.", "Up to 10 eV, the mean ε₂, smoothed by 0.1 eV, has peaks of 0.37 at 3.3 eV, 1.6 at 4.6 eV, 5.0 at 6.0 eV and 2.4 at 8.0 eV.", "Sunlight (AM1.5G) offers 2.0 mA/cm² above the band gap of 2.97 eV, of which a film 500 nm thick on a mirror, with no reflection at its front, absorbs 1.3. With only the radiative loss of a perfect absorber with that gap, a film's efficiency would be 3.2%. That is as uncertain as the absorption near the edge.", "The shift exceeds the gap that it corrects, so the strength of the absorption near the edge is uncertain. Where that absorption is strong, the index is uncertain too, even at long wavelengths. In a magnet one shift for all transitions is crude, and those within an ion's own shell, which colour many such crystals, are missing. With Am, spin–orbit coupling could lower the edge by anything from almost nothing to about 1.2 eV, and no value from this spectrum is corrected for that. If p, d or f levels of Am form a band edge, spin–orbit coupling mixes them, which can brighten a weak or forbidden transition, though not one that parity forbids, and can shrink the spread between polarisations. r²SCAN misplaces the f levels of Am, so the transitions from or to them are unreliable.", "The remaining notes are on the crystal's structure and ground state.", "The ground state's moments on americium are the spins alone, without the orbital moments that spin–orbit coupling brings. The real moments on americium, and their order, may be quite different, or they may vanish.", "The magnetic order is undecided, since the lowest states are too close to rank with confidence.", "The gap depends on the order: in r²SCAN and on the same k-points, another state, with opposed spins and no net moment, has a gap that is 0.11 eV wider."]}, "run_times": {"this_property": ["HSE06 single point with band energies, 2 runs (12 atoms, 36 k-points, bands at 6 k-points, spin-polarised): 2.3 to 4.1 min each on 16 vCPUs (Intel Xeon).", "PBEsol+U single point, 2 runs (12 atoms, 3×3×3 k-mesh, spin-polarised): 10 to 12 s each on 4 vCPUs (Intel Xeon).", "PBEsol+U search for the lowest filling of the orbitals (12 atoms, 3×3×3 k-mesh, spin-polarised, light settings): 75 s on 4 vCPUs (Intel Xeon).", "r²SCAN single point with independent-particle optics, 2 runs (12 atoms, 294 k-points, spin-polarised): 47 s (1 k-point for the optics, 38 empty bands) and 2.5 min (58 empty bands, k·p interpolation between the k-points) on 16 vCPUs.", "Together these used 2.7 vCPU-hours."]}}